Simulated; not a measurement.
{"subject": "Diffusion of Al in place of Ti, with one Ti vacancy, along the (131) twin boundary of TiSi2 (C54)", "series": ["Vacancies, alone or with a guest, diffusing along the (131) twin boundary of TiSi2 (C54), in which the moving element changes", "Diffusion of Al in place of Ti, with one Ti vacancy, along grain boundaries of TiSi2 (C54), in which the boundary changes"], "method": "Plane-wave PAW r²SCAN in our DFT code, at a cutoff of 360 eV, with no spin–orbit coupling, zero-point energy, tunnelling or entropy. The periodic cell has 144 sites and one defect, 8.3 Å from its images. Its size is fixed, as are the atoms at its second boundary, 13.7 Å away. The perfect crystal's cell has 96 sites, and meshes that are about as dense. A learned potential proposed the defect's forms and the hops between them, some of several atoms at once, within about 4.5 Å of the boundary. An optimiser of ours then relaxed on r²SCAN's forces the forms that might be lowest, and the forms and saddles of the lowest routes, aiming at 0.03 eV/Å, on 5 k-points and with a Gaussian smearing of 0.25 eV. Those runs had no spin. It passed by those of the host's hops that the potential, corrected by the case's DFT results, put about 0.3 eV or more under their route's top. For some lesser hop it found only a path that stays under the route's top, and no saddle. Hops in which atoms pass from site to site in a ring round the cell, or that take an antisite about half its width from the rest of the defect, were left out. Each relaxed hop was traced from end to end, in steps that move no atom by more than about 1 Å, so a short one may have no points but its ends and its top. No frequencies were calculated. Each energy is a single point on 27 k-points, with a search for lower electronic states, extrapolated from a smearing of 0.15 eV. There the program solves a few k-points and interpolates to the rest, and the search's trials take a coarser mesh. The other methods are such single points on r²SCAN's deciding structures, on 27 k-points, scaled to their own volume of TiSi2: PBEsol (330 eV, lengths × 0.996) and RPBE (330 eV, lengths × 1.0114). Lengths, charges and moments are r²SCAN's. A route is a chain of hops that carries Al on without end, at least partly along the named direction, and its migration barrier is its highest point over that defect's lowest form. A guest and its vacancy or extra atom travel together, within about half the cell's width, so routes on which they part are left out. Of the host's atoms only Ti was sent from site to site, so forms and routes with antisites weren't sought, though any that turned up count. They could raise or lower the barrier. Each migration barrier counts from the lowest state in its own cell, so where the boundary binds the mover it can have a higher one than the crystal and still carry more.", "known_errors": "In random cases without a gap, a second search, twice as hard and on another potential, changed the easiest direction's value by 0.03 eV on average (2% of the mean value), and by over 0.1 eV in 4 of 32, and the other direction's by 0.02 eV on average (1% of the mean value), and by over 0.1 eV in 3 of 32. In tests, mostly of metals' grain boundaries, a new search in a cell of about twice the area changed the easiest direction's value by 0.15 eV on average (8% of the mean value), and by over 0.1 eV in 7 of 12, and the other direction's by 0.13 eV on average (6% of the mean value), and by over 0.1 eV in 3 of 11. One ordered boundary or interface at 0 K isn't a real one, which is more disordered and has many routes. ", "lab_check": "Too few measurements could be compared to pass or fail our migration barriers in conducting compounds. The mean error of r²SCAN was 1.56 eV for 3 loosely measured activation energies of guests in films of TiN (205% of their size, with all of ours too high). Such measurements disagree widely, and a film may have open gaps between its grains.", "clean_boundary": {"method": "r²SCAN", "crystal": "C54", "disorientation_deg": 66.71, "energy_J_m2": 0.543, "excess_volume_A": -0.03, "work_of_separation_J_m2": 3.09, "roomiest_hole_radius_A": 1.89, "roomiest_hole_radius_in_the_bulk_A": 1.74, "repeat_in_coincidence_cells": 1, "found_by": "A search of 1,175 trials on interatomic potentials, ranked by the learned PET-MAD, varied the grains' slide, the boundary's number of atoms and its repeat, at the crystal's composition. r²SCAN relaxed the lowest candidates, and this is the lowest of those that ended soundly, or the simplest that ties with it."}, "doubts": ["At the boundary a lone Ti vacancy's lowest route passes through antisites in r²SCAN. Those weren't sought systematically beside the guest, so the guest's barrier may be too high, and its values don't compare with that vacancy's.", "Some of these results are doubtful; see the notes after them."], "in_the_perfect_crystal": [{"defect": "Al in place of Ti, with one Ti vacancy", "searched": {"PET-MAD": {"starts": 30, "forms": 17, "paths": 134}, "r²SCAN": {"forms": 10, "paths": 3, "further_tops_looked_at": 8}}, "forms": [{"form": "A", "Al": {"neighbours_A": {"Si": [2.58, 2.6, 2.6, 2.61, 2.81, 2.84, 2.86, 2.87, 2.91, 2.93], "Ti": [3.13, 3.15, 3.18, 3.26]}, "next_atom_beyond_those_A": 4.13, "Voronoi_volume_A3": 15.2, "from_the_nearest_Ti_site_A": 0.07, "Bader_charge_e": 1.77}, "emptiest_Ti_site_before_it_was_emptied": {"neighbours_A": {"Si": [2.55, 2.55, 2.55, 2.55, 2.74, 2.74, 2.74, 2.74, 2.78, 2.78], "Ti": [3.19, 3.19, 3.19, 3.19]}, "next_atom_beyond_those_A": 4.18, "Voronoi_volume_A3": 14.0}, "nearest_atom_to_that_site_now_A": 2.31, "Al_to_that_A": 4.59, "over_the_lowest_form_eV": {"r²SCAN": 0.0}}, {"form": "B", "Al": {"neighbours_A": {"Si": [2.61, 2.61, 2.61, 2.61, 2.84, 2.84, 2.84, 2.84, 2.89, 2.89], "Ti": [3.17, 3.18, 3.18, 3.18]}, "next_atom_beyond_those_A": 4.17, "Voronoi_volume_A3": 15.2, "from_the_nearest_Ti_site_A": 0.0, "Bader_charge_e": 1.77}, "emptiest_Ti_site_before_it_was_emptied": {"neighbours_A": {"Si": [2.55, 2.55, 2.55, 2.55, 2.74, 2.74, 2.74, 2.74, 2.78, 2.78], "Ti": [3.19, 3.19, 3.19, 3.19]}, "next_atom_beyond_those_A": 4.18, "Voronoi_volume_A3": 14.0}, "nearest_atom_to_that_site_now_A": 2.41, "Al_to_that_A": 8.52, "over_the_lowest_form_eV": {"r²SCAN": 0.04}}, {"form": "C", "Al": {"neighbours_A": {"Si": [2.58, 2.63, 2.64, 2.73, 2.79, 2.81, 2.84, 2.85, 2.9, 2.93], "Ti": [3.13, 3.13, 3.19, 3.25]}, "next_atom_beyond_those_A": 4.11, "Voronoi_volume_A3": 15.4, "from_the_nearest_Ti_site_A": 0.07, "Bader_charge_e": 1.72}, "emptiest_Ti_site_before_it_was_emptied": {"neighbours_A": {"Si": [2.55, 2.55, 2.55, 2.55, 2.74, 2.74, 2.74, 2.74, 2.78, 2.78], "Ti": [3.19, 3.19, 3.19, 3.19]}, "next_atom_beyond_those_A": 4.18, "Voronoi_volume_A3": 14.0}, "nearest_atom_to_that_site_now_A": 2.25, "Al_to_that_A": 4.82, "over_the_lowest_form_eV": {"r²SCAN": 0.15}}], "main_hops": [{"hop": 1, "between_forms": ["A", "A"], "atoms_that_move_A": [["Al", 4.53]], "Al_at_the_top": {"neighbours_A": {"Si": [2.43, 2.46, 2.69, 2.71, 2.75, 2.78]}, "next_atom_beyond_those_A": 3.32, "Voronoi_volume_A3": 19.1, "Bader_charge_e": 1.63}, "top": "A saddle that converged only to 0.10 eV/Å.", "top_over_its_two_ends_eV": {"r²SCAN": [3.07, 3.07]}, "top_over_the_lowest_form_eV": {"r²SCAN": 3.07}}, {"hop": 2, "between_forms": ["C", "A"], "atoms_that_move_A": [["Ti", 3.28]], "Ti_at_the_top": {"neighbours_A": {"Si": [2.52, 2.56, 2.58, 2.6, 2.65, 2.91, 2.97, 2.97]}, "next_atom_beyond_those_A": 3.4, "Voronoi_volume_A3": 18.2, "Bader_charge_e": 1.29}, "top_over_its_two_ends_eV": {"r²SCAN": [3.73, 3.87]}, "top_over_the_lowest_form_eV": {"r²SCAN": 3.87}}], "lowest_route_in_any_direction": {"hops_in_a_repeat": 8, "repeat_A": 4.88, "highest_hop": 2, "migration_barrier_eV": {"r²SCAN": 3.87, "PBEsol": 4.23, "RPBE": 3.77}}}], "at_the_boundary": [{"defect": "Al in place of Ti, with one Ti vacancy", "searched": {"PET-MAD": {"starts": 128, "forms": 208, "paths": 932}, "r²SCAN": {"forms": 50, "paths": 34, "further_tops_looked_at": 37}}, "forms": [{"form": "A", "Al": {"height_A": 1.46, "neighbours_A": {"Si": [2.52, 2.59, 2.65, 2.68, 2.69, 2.7, 2.78, 2.79, 2.99], "Ti": [3.0, 3.03, 3.1, 3.16]}, "next_atom_beyond_those_A": 3.39, "Voronoi_volume_A3": 14.9, "from_the_nearest_Ti_site_A": 0.13, "Bader_charge_e": 1.77}, "emptiest_Ti_site_before_it_was_emptied": {"height_A": 1.81, "neighbours_A": {"Si": [2.49, 2.51, 2.57, 2.64, 2.7, 2.71, 2.73, 2.81, 2.83, 2.84]}, "next_atom_beyond_those_A": 3.13, "Voronoi_volume_A3": 14.3}, "nearest_atom_to_that_site_now_A": 2.15, "Al_to_that_A": 4.61, "over_the_lowest_form_eV": {"r²SCAN": 0.0}}, {"form": "B", "Al": {"height_A": 2.01, "neighbours_A": {"Si": [2.54, 2.65, 2.72, 2.73, 2.76, 2.79, 2.83, 2.89, 2.92, 2.95], "Ti": [3.06, 3.08, 3.17]}, "next_atom_beyond_those_A": 3.57, "Voronoi_volume_A3": 15.5, "from_the_nearest_Ti_site_A": 0.21, "Bader_charge_e": 1.66}, "emptiest_Ti_site_before_it_was_emptied": {"height_A": 1.81, "neighbours_A": {"Si": [2.49, 2.51, 2.57, 2.64, 2.7, 2.71, 2.73, 2.81, 2.83, 2.84]}, "next_atom_beyond_those_A": 3.13, "Voronoi_volume_A3": 14.3}, "nearest_atom_to_that_site_now_A": 2.13, "Al_to_that_A": 4.82, "over_the_lowest_form_eV": {"r²SCAN": 0.07}}, {"form": "C", "Al": {"height_A": 1.07, "neighbours_A": {"Si": [2.58, 2.61, 2.62, 2.63, 2.65, 2.65, 2.76, 2.81, 2.83], "Ti": [2.96, 3.02, 3.18, 3.25]}, "next_atom_beyond_those_A": 3.56, "Voronoi_volume_A3": 14.6, "from_the_nearest_Ti_site_A": 0.19, "Bader_charge_e": 1.82}, "emptiest_Ti_site_before_it_was_emptied": {"height_A": 1.81, "neighbours_A": {"Si": [2.49, 2.51, 2.57, 2.64, 2.7, 2.71, 2.73, 2.81, 2.83, 2.84]}, "next_atom_beyond_those_A": 3.13, "Voronoi_volume_A3": 14.3}, "nearest_atom_to_that_site_now_A": 2.26, "Al_to_that_A": 3.77, "over_the_lowest_form_eV": {"r²SCAN": 0.3}}, {"form": "D", "Al": {"height_A": 1.17, "neighbours_A": {"Si": [2.52, 2.6, 2.63, 2.66, 2.68, 2.71, 2.72, 2.76, 2.77], "Ti": [2.99, 3.09, 3.12, 3.16]}, "next_atom_beyond_those_A": 3.55, "Voronoi_volume_A3": 14.5, "from_the_nearest_Ti_site_A": 0.25, "Bader_charge_e": 1.78}, "emptiest_Ti_site_before_it_was_emptied": {"height_A": 1.34, "neighbours_A": {"Si": [2.5, 2.54, 2.55, 2.56, 2.6, 2.63, 2.69, 2.72, 2.78], "Ti": [3.11, 3.13, 3.16, 3.18, 3.25]}, "next_atom_beyond_those_A": 4.08, "Voronoi_volume_A3": 14.0}, "nearest_atom_to_that_site_now_A": 2.35, "Al_to_that_A": 4.9, "over_the_lowest_form_eV": {"r²SCAN": 0.68}}, {"form": "E", "Al": {"height_A": 1.41, "neighbours_A": {"Si": [2.52, 2.54, 2.61, 2.64, 2.73, 2.75, 2.79, 2.79, 2.8], "Ti": [2.96, 3.06, 3.1]}, "next_atom_beyond_those_A": 3.21, "Voronoi_volume_A3": 14.6, "from_the_nearest_Ti_site_A": 0.09, "Bader_charge_e": 1.86}, "emptiest_Ti_site_before_it_was_emptied": {"height_A": 0.96, "neighbours_A": {"Si": [2.52, 2.57, 2.57, 2.59, 2.59, 2.65, 2.71, 2.74, 2.77]}, "next_atom_beyond_those_A": 3.11, "Voronoi_volume_A3": 14.2}, "nearest_atom_to_that_site_now_A": 2.35, "Al_to_that_A": 4.88, "over_the_lowest_form_eV": {"r²SCAN": 0.72}}, {"form": "F", "Al": {"height_A": 1.22, "neighbours_A": {"Si": [2.49, 2.56, 2.57, 2.61, 2.66, 2.68, 2.73, 2.75, 2.77], "Ti": [2.93, 3.14, 3.15]}, "next_atom_beyond_those_A": 3.53, "Voronoi_volume_A3": 14.4, "from_the_nearest_Ti_site_A": 0.3, "Bader_charge_e": 1.83}, "emptiest_Ti_site_before_it_was_emptied": {"height_A": 1.34, "neighbours_A": {"Si": [2.5, 2.54, 2.55, 2.56, 2.6, 2.63, 2.69, 2.72, 2.78], "Ti": [3.11, 3.13, 3.16, 3.18, 3.25]}, "next_atom_beyond_those_A": 4.08, "Voronoi_volume_A3": 14.0}, "nearest_atom_to_that_site_now_A": 2.33, "Al_to_that_A": 3.21, "over_the_lowest_form_eV": {"r²SCAN": 0.89}}, {"form": "G", "Al": {"height_A": 2.12, "neighbours_A": {"Si": [2.5, 2.52, 2.65, 2.66, 2.7, 2.71, 2.74, 2.75, 2.83, 3.16], "Ti": [2.93, 3.0, 3.25]}, "next_atom_beyond_those_A": 3.73, "Voronoi_volume_A3": 14.5, "from_the_nearest_Ti_site_A": 0.34, "Bader_charge_e": 1.83}, "emptiest_Ti_site_before_it_was_emptied": {"height_A": 0.41, "neighbours_A": {"Si": [2.55, 2.56, 2.6, 2.62, 2.62, 2.66, 2.67, 2.7, 2.74, 2.78], "Ti": [3.14, 3.16, 3.25, 3.25]}, "next_atom_beyond_those_A": 4.14, "Voronoi_volume_A3": 14.0}, "nearest_atom_to_that_site_now_A": 2.33, "Al_to_that_A": 4.78, "over_the_lowest_form_eV": {"r²SCAN": 1.23}}, {"form": "H", "Al": {"height_A": 0.53, "neighbours_A": {"Si": [2.68, 2.7, 2.71, 2.71, 2.73, 2.75, 2.78, 2.9, 2.95, 2.99], "Ti": [2.88, 3.03, 3.03]}, "next_atom_beyond_those_A": 3.53, "Voronoi_volume_A3": 15.4, "from_the_nearest_Ti_site_A": 0.33, "Bader_charge_e": 1.55}, "emptiest_Ti_site_before_it_was_emptied": {"height_A": 0.41, "neighbours_A": {"Si": [2.55, 2.56, 2.6, 2.62, 2.62, 2.66, 2.67, 2.7, 2.74, 2.78], "Ti": [3.14, 3.16, 3.25, 3.25]}, "next_atom_beyond_those_A": 4.14, "Voronoi_volume_A3": 14.0}, "nearest_atom_to_that_site_now_A": 2.19, "Al_to_that_A": 4.7, "over_the_lowest_form_eV": {"r²SCAN": 1.41}}, {"form": "I", "Al": {"height_A": 0.52, "neighbours_A": {"Si": [2.63, 2.66, 2.68, 2.69, 2.73, 2.78, 2.85, 2.91, 2.94, 2.99], "Ti": [2.93, 3.02, 3.08, 3.41]}, "next_atom_beyond_those_A": 3.82, "Voronoi_volume_A3": 15.5, "from_the_nearest_Ti_site_A": 0.31, "Bader_charge_e": 1.61}, "emptiest_Ti_site_before_it_was_emptied": {"height_A": 3.23, "neighbours_A": {"Si": [2.54, 2.54, 2.55, 2.56, 2.63, 2.71, 2.75, 2.75, 2.79, 2.81], "Ti": [3.14, 3.21, 3.22, 3.22]}, "next_atom_beyond_those_A": 4.11, "Voronoi_volume_A3": 14.0}, "nearest_atom_to_that_site_now_A": 2.24, "Al_to_that_A": 4.46, "over_the_lowest_form_eV": {"r²SCAN": 1.5}}, {"form": "J", "Al": {"height_A": 0.52, "neighbours_A": {"Si": [2.32, 2.35, 2.39, 2.5, 2.57, 2.69]}, "next_atom_beyond_those_A": 2.97, "Voronoi_volume_A3": 15.8, "from_the_nearest_Ti_site_A": 2.3, "Bader_charge_e": 1.95}, "emptiest_Ti_site_before_it_was_emptied": {"height_A": 1.81, "neighbours_A": {"Si": [2.49, 2.51, 2.57, 2.64, 2.7, 2.71, 2.73, 2.81, 2.83, 2.84]}, "next_atom_beyond_those_A": 3.13, "Voronoi_volume_A3": 14.3}, "nearest_atom_to_that_site_now_A": 2.25, "Al_to_that_A": 3.31, "host_atoms_well_off_their_sites": 1, "over_the_lowest_form_eV": {"r²SCAN": 3.75}}], "main_hops": [{"hop": 1, "between_forms": ["D", "one that isn't listed"], "atoms_that_move_A": [["Ti", 3.23]], "Ti_at_the_top": {"height_A": 1.59, "neighbours_A": {"Si": [2.45, 2.46, 2.48, 2.48, 2.71]}, "next_atom_beyond_those_A": 3.03, "Voronoi_volume_A3": 17.6, "Bader_charge_e": 1.24}, "top_over_the_lowest_form_eV": {"r²SCAN": 3.77}}, {"hop": 2, "between_forms": ["D", "E"], "atoms_that_move_A": [["Al", 4.95]], "Al_at_the_top": {"height_A": 0.37, "neighbours_A": {"Si": [2.27, 2.37, 2.62, 2.85], "Ti": [2.48, 2.71]}, "next_atom_beyond_those_A": 2.97, "Voronoi_volume_A3": 16.5}, "top_over_its_two_ends_eV": {"r²SCAN": [3.17, 3.12]}, "top_over_the_lowest_form_eV": {"r²SCAN": 3.85}}, {"hop": 3, "between_forms": ["F", "C"], "atoms_that_move_A": [["Ti", 3.25]], "Ti_at_the_top": {"height_A": 1.58, "neighbours_A": {"Si": [2.4, 2.43, 2.46, 2.55, 2.78, 2.92]}, "next_atom_beyond_those_A": 3.1, "Voronoi_volume_A3": 17.5, "Bader_charge_e": 1.23}, "top_over_its_two_ends_eV": {"r²SCAN": [2.96, 3.55]}, "top_over_the_lowest_form_eV": {"r²SCAN": 3.85}}, {"hop": 4, "between_forms": ["J", "G"], "atoms_that_move_A": [["Al", 3.46], ["Si", 1.38]], "Al_at_the_top": {"height_A": 0.41, "neighbours_A": {"Si": [2.35, 2.41, 2.59, 2.7, 2.75, 2.8], "Ti": [2.62, 2.81]}, "next_atom_beyond_those_A": 2.98, "Voronoi_volume_A3": 15.8}, "top_over_its_two_ends_eV": {"r²SCAN": [0.11, 2.63]}, "top_over_the_lowest_form_eV": {"r²SCAN": 3.86}}, {"hop": 5, "between_forms": ["I", "H"], "atoms_that_move_A": [["Ti", 3.18]], "Ti_at_the_top": {"height_A": 2.06, "neighbours_A": {"Si": [2.41, 2.5, 2.52, 2.59, 2.74, 2.78, 2.89], "Ti": [2.94]}, "next_atom_beyond_those_A": 3.18, "Voronoi_volume_A3": 16.4, "Bader_charge_e": 1.25}, "top_over_its_two_ends_eV": {"r²SCAN": [3.16, 3.25]}, "top_over_the_lowest_form_eV": {"r²SCAN": 4.65}}], "lowest_route_along_[10-1]": {"hops_in_a_repeat": 13, "repeat_A": {"[10-1]": 4.88, "normal to [10-1]": 0.0}, "highest_hop": 3, "migration_barrier_eV": {"r²SCAN": 3.85, "PBEsol": 4.09, "RPBE": 3.67}}, "lowest_route_along_the_normal_to_[10-1]": {"hops_in_a_repeat": 26, "repeat_A": {"[10-1]": 1.38, "normal to [10-1]": 7.48}, "highest_hop": 5, "migration_barrier_eV": {"r²SCAN": 4.65, "PBEsol": 4.53, "RPBE": 4.24}}}], "result": {"in the perfect crystal": {"migration_barrier_eV": {"r²SCAN": 3.87, "PBEsol": 4.23, "RPBE": 3.77}}, "along [10-1]": {"migration_barrier_eV": {"r²SCAN": 3.85, "PBEsol": 4.09, "RPBE": 3.67}}, "along the normal to [10-1]": {"migration_barrier_eV": {"r²SCAN": 4.65, "PBEsol": 4.53, "RPBE": 4.24}}, "segregation_energy_eV_negative_if_bound": {"r²SCAN": -1.68, "PBEsol": -1.56, "RPBE": -1.52}, "easiest_top_over_the_lowest_state_in_the_perfect_crystal_eV": {"r²SCAN": 2.17, "PBEsol": 2.53, "RPBE": 2.15}, "easiest_direction_less_the_perfect_crystal_eV": {"r²SCAN": -0.02, "PBEsol": -0.14, "RPBE": -0.1}, "agreement": "In PBEsol and RPBE the migration barrier is lower along the boundary. In r²SCAN the difference is within 0.05 eV of zero. They span 0.12 eV, or 86% of the largest.", "with_the_segregation_energy_counted": {"about": "That difference plus the segregation energy is the change in the activation energy of the flux that this defect carries, while it's dilute and in equilibrium with the perfect crystal. A strongly bound one soon fills its sites, and then gains less. Another defect may carry more.", "easiest_direction_less_the_perfect_crystal_eV": {"r²SCAN": -1.7, "PBEsol": -1.7, "RPBE": -1.62}, "agreement": "The methods agree on the sign. In r²SCAN, PBEsol and RPBE that flux has a lower activation energy along the boundary. They span 0.08 eV, or 5% of the largest."}, "second_code": "On the same structures and the relaxations' k-points, r²SCAN gives the easiest route a migration barrier of 3.86 eV in our DFT code and 3.86 eV in VASP, 0% apart.", "log10_rates": {"about": "The common logarithm of (kT/h) exp(−E/kT), per second, with that migration barrier as E. The prefactor is assumed, and entropies and correlation are left out, so it may be off by a few powers of ten. It's for a defect that is already there.", "at_100_C": {"easiest direction": {"r²SCAN": -39.1, "PBEsol": -42.3, "RPBE": -36.7, "spread": 5.6}, "perfect crystal": {"r²SCAN": -39.4, "PBEsol": -44.2, "RPBE": -38.0, "spread": 6.2}}, "at_400_C": {"easiest direction": {"r²SCAN": -15.7, "PBEsol": -17.5, "RPBE": -14.3, "spread": 3.2}, "perfect crystal": {"r²SCAN": -15.8, "PBEsol": -18.5, "RPBE": -15.1, "spread": 3.4}}}}, "structures": {"of": "Al in place of Ti, with one Ti vacancy, at the boundary, relaxed in r²SCAN", "cell_A": [[6.2638, 7.4844, 0.0], [-3.5063, 7.4844, 0.0], [0.0, 0.0, 27.4326]], "boundary_at_z_A": 13.72, "symbols": "Si Si Si Si Si Si Si Si Si Si Si Si Si Si Si Si Ti Ti Ti Ti Ti Ti Ti Ti Si Si Si Si Si Si Si Si Si Si Si Si Si Si Si Si Si Si Si Si Si Si Si Si Si Si Si Si Si Si Si Si Si Si Si Si Si Si Si Si Si Si Si Si Si Si Si Si Si Si Si Si Si Si Si Si Si Si Si Si Si Si Si Si Si Si Si Si Si Si Si Si Si Si Si Si Si Si Si Si Ti Ti Ti Ti Ti Ti Ti Ti Ti Ti Ti Ti Ti Ti Ti Ti Ti Ti Ti Ti Ti Ti Ti Ti Ti Ti Ti Ti Ti Ti Ti Ti Ti Ti Ti Ti Ti Ti Al", "lowest_form_A": [[5.22, 5.35, 0.4], [2.6, 0.58, 0.45], [0.2, 0.77, 0.92], [3.83, 3.39, 1.12], [1.33, 4.38, 25.55], [2.51, 1.89, 25.68], [2.54, 6.44, 25.9], [4.92, 1.69, 26.01], [6.6, 12.84, 0.4], [3.98, 8.06, 0.45], [1.58, 8.26, 0.92], [5.21, 10.88, 1.12], [2.71, 11.86, 25.55], [3.89, 9.37, 25.68], [3.92, 13.92, 25.9], [6.3, 9.17, 26.01], [1.4, 2.96, 0.41], [2.74, 5.87, 0.96], [4.99, 6.91, 25.63], [3.79, 4.06, 26.09], [2.78, 10.45, 0.41], [4.12, 13.36, 0.96], [6.37, 14.4, 25.63], [5.17, 11.55, 26.09], [2.58, 1.94, 2.67], [1.45, 4.49, 2.73], [3.88, 4.82, 3.24], [2.68, 7.36, 3.3], [1.42, 5.96, 4.96], [3.77, 1.02, 5.01], [1.32, 1.35, 5.52], [5.04, 3.88, 5.58], [3.77, 2.47, 7.23], [2.59, 5.01, 7.32], [5.02, 5.36, 7.82], [2.5, 0.4, 7.87], [2.6, 6.48, 9.49], [4.89, 1.49, 9.63], [2.47, 1.79, 10.02], [1.31, 4.44, 10.08], [5.0, 2.99, 11.84], [3.72, 5.82, 12.01], [3.97, 0.8, 12.17], [1.34, 5.94, 12.28], [1.1, 2.19, 14.17], [3.7, 6.96, 14.19], [6.09, 6.74, 14.62], [2.41, 4.14, 14.8], [3.69, 5.59, 16.36], [4.82, 3.02, 16.4], [2.39, 2.69, 16.91], [3.59, 0.17, 16.98], [4.85, 1.53, 18.66], [2.5, 6.49, 18.7], [4.94, 6.15, 19.21], [1.23, 3.61, 19.27], [2.51, 5.01, 20.91], [3.67, 2.47, 21.0], [1.23, 2.13, 21.5], [3.77, 7.09, 21.57], [3.66, 0.99, 23.24], [1.35, 5.96, 23.26], [3.8, 5.6, 23.77], [4.94, 3.08, 23.83], [3.96, 9.42, 2.67], [2.82, 11.98, 2.74], [5.26, 12.3, 3.24], [4.06, 14.84, 3.3], [2.79, 13.46, 4.98], [5.15, 8.51, 5.03], [2.7, 8.84, 5.52], [6.42, 11.36, 5.58], [5.13, 9.97, 7.24], [3.96, 12.49, 7.31], [6.41, 12.83, 7.8], [3.86, 7.9, 7.9], [3.96, 14.0, 9.54], [6.29, 9.05, 9.64], [3.83, 9.34, 10.18], [2.7, 11.91, 10.17], [6.28, 10.47, 11.93], [5.12, 13.12, 11.99], [4.75, 8.36, 12.2], [2.71, 13.3, 12.27], [2.46, 9.65, 14.08], [5.04, 14.44, 14.19], [7.44, 14.26, 14.58], [3.8, 11.66, 14.84], [5.06, 13.06, 16.39], [6.2, 10.51, 16.44], [3.76, 10.17, 16.91], [4.95, 7.64, 16.99], [6.22, 9.01, 18.66], [3.87, 13.97, 18.72], [6.32, 13.63, 19.19], [2.61, 11.09, 19.28], [3.88, 12.49, 20.92], [5.05, 9.96, 21.01], [2.61, 9.61, 21.5], [5.15, 14.57, 21.57], [5.04, 8.48, 23.24], [2.73, 13.44, 23.27], [5.18, 13.08, 23.77], [6.32, 10.57, 23.83], [5.13, 6.96, 2.63], [5.03, 2.36, 3.24], [2.6, 3.5, 5.0], [3.86, 6.36, 5.55], [0.04, 0.01, 7.29], [1.32, 2.86, 7.85], [3.75, 3.97, 9.57], [5.04, 6.88, 10.13], [1.24, 0.62, 11.98], [4.85, 4.57, 14.1], [3.53, 1.71, 14.55], [1.13, 0.54, 16.36], [1.24, 5.16, 16.93], [3.68, 4.0, 18.67], [2.41, 1.14, 19.23], [6.21, 7.48, 20.98], [4.95, 4.61, 21.54], [2.5, 3.47, 23.23], [1.23, 0.61, 23.86], [6.51, 14.45, 2.63], [6.4, 9.85, 3.24], [3.97, 10.98, 5.0], [5.24, 13.84, 5.55], [1.43, 7.48, 7.25], [2.68, 10.36, 7.91], [5.16, 11.5, 9.6], [6.4, 14.32, 10.12], [3.86, 10.96, 12.41], [6.22, 12.05, 14.13], [4.96, 9.17, 14.61], [2.51, 8.04, 16.29], [2.61, 12.63, 16.95], [5.05, 11.48, 18.69], [3.78, 8.62, 19.24], [7.59, 14.97, 20.96], [6.33, 12.1, 21.53], [3.88, 10.95, 23.24], [2.6, 8.1, 23.86], [2.54, 3.42, 12.26]], "top_of_the_easiest_route_A": [[5.22, 5.35, 0.4], [2.6, 0.58, 0.45], [0.2, 0.77, 0.92], [3.83, 3.39, 1.12], [1.33, 4.38, 25.55], [2.51, 1.89, 25.68], [2.54, 6.44, 25.9], [4.92, 1.69, 26.01], [6.6, 12.84, 0.4], [3.98, 8.06, 0.45], [1.58, 8.26, 0.92], [5.21, 10.88, 1.12], [2.71, 11.86, 25.55], [3.89, 9.37, 25.68], [3.92, 13.92, 25.9], [6.3, 9.17, 26.01], [1.4, 2.96, 0.41], [2.74, 5.87, 0.96], [4.99, 6.91, 25.63], [3.79, 4.06, 26.09], [2.78, 10.45, 0.41], [4.12, 13.36, 0.96], [6.37, 14.4, 25.63], [5.17, 11.55, 26.09], [2.6, 1.95, 2.67], [1.47, 4.5, 2.73], [3.91, 4.84, 3.22], [2.71, 7.38, 3.28], [1.47, 6.01, 4.95], [3.82, 1.04, 4.99], [1.37, 1.38, 5.47], [5.09, 3.92, 5.55], [3.85, 2.51, 7.2], [2.67, 5.06, 7.28], [5.11, 5.42, 7.79], [2.57, 0.42, 7.8], [2.69, 6.55, 9.51], [5.08, 1.6, 9.59], [2.63, 1.86, 9.78], [1.41, 4.45, 10.01], [4.8, 3.13, 11.78], [3.74, 5.46, 11.9], [4.13, 0.83, 12.46], [1.37, 5.85, 12.3], [0.77, 1.87, 14.26], [3.49, 6.82, 14.13], [5.9, 6.67, 14.7], [2.34, 4.11, 14.77], [3.57, 5.49, 16.42], [4.76, 2.98, 16.57], [2.23, 2.64, 17.04], [3.5, 0.0, 17.14], [4.77, 1.48, 18.7], [2.43, 6.42, 18.75], [4.88, 6.09, 19.25], [1.15, 3.56, 19.33], [2.46, 4.97, 20.95], [3.62, 2.43, 21.03], [1.19, 2.09, 21.54], [3.73, 7.05, 21.6], [3.64, 0.97, 23.26], [1.33, 5.93, 23.29], [3.78, 5.58, 23.78], [4.92, 3.06, 23.84], [3.98, 9.43, 2.66], [2.84, 11.99, 2.73], [5.29, 12.32, 3.21], [4.08, 14.86, 3.27], [2.84, 13.5, 4.95], [5.2, 8.54, 5.0], [2.75, 8.88, 5.49], [6.46, 11.4, 5.53], [5.21, 10.01, 7.21], [4.04, 12.57, 7.28], [6.49, 12.91, 7.75], [3.95, 7.93, 7.86], [4.03, 14.0, 9.44], [6.43, 9.15, 9.62], [4.0, 9.47, 10.06], [2.76, 11.96, 10.16], [6.28, 10.88, 11.7], [5.1, 13.17, 11.91], [5.54, 8.62, 12.34], [2.67, 13.34, 12.36], [2.29, 9.49, 13.96], [4.84, 14.54, 14.0], [7.36, 14.05, 14.75], [3.73, 11.51, 14.84], [4.99, 12.99, 16.33], [6.08, 10.42, 16.45], [3.67, 10.12, 16.96], [4.84, 7.57, 17.04], [6.15, 8.96, 18.7], [3.8, 13.9, 18.74], [6.26, 13.57, 19.26], [2.55, 11.06, 19.3], [3.84, 12.46, 20.95], [5.0, 9.91, 21.02], [2.57, 9.57, 21.53], [5.11, 14.54, 21.6], [5.02, 8.45, 23.25], [2.7, 13.42, 23.28], [5.16, 13.06, 23.78], [6.3, 10.55, 23.85], [5.15, 6.98, 2.62], [5.05, 2.38, 3.22], [2.64, 3.53, 4.99], [3.91, 6.41, 5.53], [0.12, 0.07, 7.24], [1.39, 2.92, 7.76], [3.84, 4.05, 9.5], [5.11, 6.95, 10.19], [1.96, 1.81, 12.14], [4.78, 4.43, 14.14], [1.04, 0.45, 16.4], [1.14, 5.06, 16.99], [3.6, 3.94, 18.73], [2.34, 1.08, 19.27], [6.17, 7.44, 20.99], [4.9, 4.57, 21.56], [2.48, 3.45, 23.25], [1.2, 0.59, 23.88], [6.53, 14.46, 2.62], [6.43, 9.87, 3.22], [4.02, 11.02, 4.98], [5.29, 13.88, 5.5], [1.52, 7.54, 7.23], [2.77, 10.42, 7.82], [5.21, 11.6, 9.48], [6.51, 14.44, 10.12], [2.96, 8.06, 11.83], [3.84, 10.93, 12.37], [6.19, 11.94, 14.1], [4.66, 9.02, 14.75], [2.39, 7.98, 16.38], [2.53, 12.6, 16.93], [4.98, 11.43, 18.71], [3.71, 8.57, 19.27], [7.55, 14.92, 21.0], [6.28, 12.06, 21.57], [3.86, 10.93, 23.25], [2.58, 8.08, 23.87], [3.42, 1.62, 14.9]]}, "notes_on_the_results": {"doubts": ["For Al in place of Ti, with one Ti vacancy, at the boundary: in this narrow cell it can travel through its periodic image, by a closed row of displaced atoms or by leaving a part of itself behind, which is no lone defect's route. Such forms, and the hops whose proposed paths do so, were set aside. ", "For Al in place of Ti, with one Ti vacancy, at the boundary: its route along [10-1] passes a form with an atom on another element's site, and such routes weren't sought systematically."]}, "run_times": ["search for forms and paths on the learned potential PET-MAD, 2 runs (143 atoms): 2,032 to 4,675 s each on 16 vCPUs (Intel Xeon).", "r²SCAN relaxations of forms, paths and saddles in our DFT code, 30 runs (143 atoms): 15 to 275 s each on one H100.", "force constants on the learned potential PET-MAD, from which DFT's optimiser starts, 21 runs (143 atoms): 35 to 279 s each on 8 vCPUs (AMD EPYC, Intel Xeon).", "search for forms and paths on the learned potential PET-MAD, 29 runs (95 to 143 atoms): 3 to 3,140 s each on 8 vCPUs (AMD EPYC, Intel Xeon).", "r²SCAN single point, with a search for lower electronic states, in our DFT code, 15 runs (143 atoms): 27 to 41 s each on one H100.", "PBEsol stresses of the perfect crystal, for its lattice, in our DFT code (6 atoms): 76 s on 16 vCPUs (AMD EPYC).", "PBEsol single point, with a search for lower electronic states, in our DFT code, 4 runs (143 atoms): 18 to 27 s each on one H100.", "RPBE stresses of the perfect crystal, for its lattice, in our DFT code (6 atoms): 59 s on 16 vCPUs (AMD EPYC).", "RPBE single point, with a search for lower electronic states, in our DFT code, 4 runs (143 atoms): 18 to 21 s each on one H100.", "r²SCAN single point, with a search for lower electronic states, in our DFT code (144 atoms): 28 s on one H200.", "PBEsol single point, with a search for lower electronic states, in our DFT code (144 atoms): 19 s on one H200.", "RPBE single point, with a search for lower electronic states, in our DFT code (144 atoms): 22 s on one H200.", "r²SCAN relaxations of forms, paths and saddles in our DFT code, 9 runs (95 atoms): 125 to 1,899 s each on 8 vCPUs (AMD EPYC, AMD EPYC 9755).", "r²SCAN single point, with a search for lower electronic states, in our DFT code, 6 runs (95 to 96 atoms): 278 to 462 s each on 8 vCPUs (AMD EPYC, AMD EPYC 9755).", "PBEsol single point, with a search for lower electronic states, in our DFT code, 4 runs (95 to 96 atoms): 115 to 177 s each on 8 vCPUs (AMD EPYC, Intel Xeon).", "RPBE single point, with a search for lower electronic states, in our DFT code, 4 runs (95 to 96 atoms): 99 to 152 s each on 8 vCPUs (AMD EPYC, AMD EPYC 9755)."]}